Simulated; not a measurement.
{"formula": "Pr3NS3", "space_group": "Pnma", "property": "orbital make-up of the electronic states", "method": {"name": "r²SCAN, with Löwdin's projections of the states", "program": "our DFT code", "known_error": "In our tests on 61 crystals, our DFT code and VASP agreed within 0.05 eV on a centre and 1 point on a share nine times in ten, but another choice of orbitals often changes a share by 10 to 60% of itself, and typically moves a centre by 0.1 eV, or by 0.3 for an early metal's d and 0.7 for a metal's p."}, "notes": ["Our DFT code projects the states on free atoms' orbitals, made orthogonal by Löwdin's method, and our own script averages over energy, so counts and shares are approximate.", "A shell's centre is the mean energy of the middle 80% of its filled states, over all its element's atoms, and its marks are the means around their 10% and 90% points. Its count includes its share of the bonds, so a formally empty shell has one too.", "What a shell has below the lowest energy that is counted, as in the 2s bands of N, O and F, is left out, so its count can be short.", "Energies are from the valence-band top, and states are counted down to −12 eV. A shell may have gaps between its marks, so its centre is a mean and needn't be a level. Weight in a distant band can pull a mark far out, and the centre too.", "The shares of the highest filled and the lowest empty state are means over any states that are degenerate with them. Those within 0.3 eV can differ, since a flatter band nearby can outweigh that state.", "The rest of the states lies in shells that aren't named, such as most elements' outer s, or in no orbital, as between the atoms. Most metals' empty p shells aren't projected on, so their neighbours' counts and shares take in part of that weight.", "The d shell of Pr is wide enough to take in part of the neighbours' states, so its weight in the filled states can be too high.", "The remaining notes are on the crystal's structure and ground state.", "Pr is calculated as trivalent, with its 4f electrons held in the core, so their moment and levels are left out. Its PAW file is pslibrary's, regenerated with an added f projector that was set by agreement with VASP.", "The gap in r²SCAN is typically 20 to 30% too narrow, by our tests."], "structure": {"cell": {"a": 12.35, "b": 4.074, "c": 13.266}, "sites": [["Pr", "4c", 0.0417, 0.25, 0.1489], ["Pr", "4c", 0.0823, 0.25, 0.6276], ["Pr", "4c", 0.2215, 0.25, 0.8664], ["N", "4c", 0.0456, 0.25, 0.7979], ["S", "4c", 0.0825, 0.25, 0.3931], ["S", "4c", 0.2705, 0.25, 0.1974], ["S", "4c", 0.3615, 0.25, 0.4958]], "relaxed_in": "r²SCAN", "starting_structure": "a calculated one from the Materials Project"}, "values": {"filled_shells": {"Pr 5d": {"electrons_per_atom": 1.7, "centre_eV": -2.76, "lower_mark_eV": -10.1, "upper_mark_eV": -0.7}, "N 2p": {"electrons_per_atom": 4.0, "centre_eV": -0.96, "lower_mark_eV": -2.3, "upper_mark_eV": -0.2}, "S 3p": {"electrons_per_atom": 4.8, "centre_eV": -2.07, "lower_mark_eV": -3.2, "upper_mark_eV": -0.7}}, "shares_within_0.3_eV_of_the_valence_band_top_percent": {"N 2p": 47, "S 3p": 39, "Pr 5d": 10, "the rest": 4}, "shares_within_0.3_eV_of_the_conduction_band_bottom_percent": {"Pr 5d": 80, "S 3p": 12, "N 2p": 2, "the rest": 7}, "shares_of_the_highest_filled_state_percent": {"S 3p": 57, "N 2p": 34, "Pr 5d": 6, "the rest": 3}, "shares_of_the_lowest_empty_state_percent": {"Pr 5d": 81, "S 3p": 10, "N 2p": 1, "the rest": 8}}, "ground_state": {"method": "r²SCAN", "program": "our DFT code", "energy_above_hull_meV_per_atom": 0, "magnetic_order_without_4f_moments": "none"}, "run_times": {"this_property": ["Our DFT code, r²SCAN single point with density of states (28 atoms, 54 k-points, 350-point k-mesh for the density of states): 79 s on 16 vCPUs (AMD EPYC)."]}}